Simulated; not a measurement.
{"formula": "GdNbO4", "space_group": "I4_1/a", "property": "refractive index and optical absorption", "method": {"name": "r²SCAN by independent particles, moved to HSE06's gap, without excitons, local fields, phonons or spin–orbit coupling", "program": "dft", "known_error": "We have no test on magnets, and in our tests on 54 other crystals with direct gaps over 1.2 eV, it missed the refractive index measured below the gap by 3% on average."}, "notes": ["In a magnet one shift for all transitions is crude, and those within an ion's own shell, which colour many such crystals, are missing. r²SCAN misplaces the f levels of Gd, so the transitions from or to them are unreliable.", "The onsets share the error of HSE06's gap. In our tests on 35 oxides of early transition metals to which it gave over 4 eV, HSE06's gap was always wider than the measured one, mostly an edge of absorption, by 1.0 eV on average.", "Coordinates of k are in the reciprocal axes of the conventional cell.", "The remaining notes are on the crystal's structure and ground state.", "In a wide-gap oxide of Ti, V, Nb, Ta, Mo or W, the gap in r²SCAN is typically 0 to 15% below the measured edge of absorption, by our tests.", "r²SCAN can choose the wrong magnetic order, or give one to a crystal that really has none."], "structure": {"origin_choice": 2, "cell": {"a": 5.25, "c": 11.139}, "sites": [["Gd", "4a", 0, 0.25, 0.125], ["Nb", "4b", 0, 0.25, 0.625], ["O", "16f", 0.1732, -0.0018, 0.2863]], "relaxed_in": "r²SCAN", "starting_structure": "a calculated one from the Open Quantum Materials Database"}, "values": {"refractive_index_at_long_wavelengths": 2.11, "electronic_permittivity": 4.43, "refractive_index_at_589_nm": 2.15, "refractive_index_at_589_nm_by_polarisation": {"across c": 2.18, "along c": 2.09}, "birefringence_at_long_wavelengths": 0.076, "birefringence_at_589_nm": 0.083, "abbe_number": 37, "onset_of_direct_absorption_at_1_per_μm_eV": 5.7, "onset_above_band_gap_eV": 0.16, "onset_of_direct_absorption_at_10_per_μm_eV": 5.81, "direct_absorption_at_589_nm_per_μm": 0, "efficiency_of_an_ideal_solar_cell_0.5_μm_thick_by_direct_absorption_percent": 0.0}, "ground_state": {"method": "r²SCAN", "program": "dft", "energy_above_hull_meV_per_atom": 0, "magnetic_order": "antiferromagnetic"}, "notes_on_the_results": {"notes": ["Every transition is moved up by 1.13 eV, which makes the least direct gap 5.67 eV, as in HSE06. The band gap in HSE06 is 5.54 eV, and without phonons nothing is absorbed between the two.", "The transition across r²SCAN's least direct gap, at the zone-boundary point k = (0, 0, 1), is weak: its Kane energy 2|p|²/m is 0.32 eV, as a mean over polarisations (0.48 across c and 0.00 along c). Several states lie at each end, and the Kane energy is summed over those at one end. The first transition at that point whose mean Kane energy is 1 eV or more lies 0.54 eV higher.", "Some polarisation reaches 1 per μm at 5.69 eV, and at 5.79 eV all of them do, a spread of 0.11 eV. By axis, it is first reached at 5.69 eV across c and 5.79 eV along c.", "Up to 13 eV, the mean ε₂, smoothed, has peaks of 6.2 at 6.6 eV and 7.0 at 9.4 eV."]}, "run_times": {"this_property": ["HSE06 single point with band energies (12 atoms, 32 k-points, bands at 3 k-points, spin-polarised): 27 s on 16 vCPUs (AMD EPYC).", "r²SCAN single point with independent-particle optics, 2 runs (12 atoms, 245 k-points, spin-polarised): 91 s (1 k-point for the optics, 57 empty bands) and 7.8 min (69 empty bands) on 4 vCPUs (AMD EPYC).", "Together these used 44 vCPU-minutes."]}}